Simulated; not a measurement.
{"formula": "Cs2Na2USe4", "space_group": "C2/m", "property": "orbital make-up of the electronic states", "method": {"name": "r²SCAN+rVV10, with Löwdin's projections of the states", "program": "our DFT code", "known_error": "In our tests on 61 crystals, our DFT code and VASP agreed within 0.05 eV on a centre and 1 point on a share nine times in ten, but another choice of orbitals often changes a share by 10 to 60% of itself, and typically moves a centre by 0.1 eV, or by 0.3 for an early metal's d and 0.7 for a metal's p."}, "notes": ["Our DFT code projects the states on free atoms' orbitals, made orthogonal by Löwdin's method, and our own script averages over energy, so counts and shares are approximate.", "A shell's centre is the mean energy of the middle 80% of its filled states, over all its element's atoms, and its marks are the means around their 10% and 90% points. Its count includes its share of the bonds, so a formally empty shell has one too.", "Energies are from the valence-band top, and states are counted down to −12 eV, or −17 for Cs 5p, U 6d and Se 4p. A shell may have gaps between its marks, so its centre is a mean and needn't be a level. Weight in a distant band can pull a mark far out, and the centre too.", "In reality the 5f states of U are much changed by spin–orbit coupling and by correlation, which are left out, so their figures are only a rough guide.", "The shares of the highest filled and the lowest empty state are means over any states that are degenerate with them. Those within 0.3 eV can differ, since a flatter band nearby can outweigh that state.", "The rest of the states lies in shells that aren't named, such as most elements' outer s, or in no orbital, as between the atoms. Most metals' empty p shells aren't projected on, so their neighbours' counts and shares take in part of that weight.", "The empty d shell of Cs isn't projected on, so the other atoms' shares take in part of that weight.", "The d shell of U is wide enough to take in part of the neighbours' states, so its weight in the filled states can be too high.", "These states are calculated without spin–orbit coupling, which would split Cs 5p and Se 4p.", "The remaining notes are on the crystal's structure and ground state.", "A partly filled 5f shell has several states in r²SCAN, and a calculation can end in one that is up to 0.1 eV per atom above the lowest, with another gap and another ranking of the magnetic orders.", "The ground state's moments on uranium are the spins alone, without the orbital moments that spin–orbit coupling brings. The real moments on uranium, and their order, may be quite different, or they may vanish.", "r²SCAN puts the filled 5f levels of uranium too high and the empty ones too low, so the real gap may be much wider than r²SCAN's.", "With spin–orbit coupling a gap in r²SCAN+rVV10 is usually too narrow, so it needn't be nearer the real one than the gap without.", "r²SCAN+rVV10 can choose the wrong magnetic order, or give one to a crystal that really has none."], "caution": "The crystal's structure or ground state is in some doubt; see the notes after the results.", "structure": {"cell": {"a": 16.472, "b": 4.463, "c": 8.289, "beta": 110.1}, "sites": [["Cs", "4i", 0.1352, 0, 0.5615], ["Na", "4i", 0.3206, 0, 0.0267], ["U", "2a", 0, 0, 0], ["Se", "4i", 0.1828, 0, 0.1695], ["Se", "4i", 0.4933, 0, 0.2248]], "relaxed_in": "r²SCAN+rVV10", "starting_structure": "a calculated one from the Alexandria database"}, "values": {"filled_shells": {"Cs 5p": {"electrons_per_atom": 6.0, "centre_eV": -8.79, "lower_mark_eV": -9.0, "upper_mark_eV": -8.6}, "U 6d": {"electrons_per_atom": 2.3, "centre_eV": null, "lower_mark_eV": null, "upper_mark_eV": -1.7}, "U 5f": {"electrons_per_atom": 2.9, "centre_eV": -0.56, "lower_mark_eV": -1.7, "upper_mark_eV": 0.0}, "Se 4p": {"electrons_per_atom": 4.9, "centre_eV": -1.82, "lower_mark_eV": -2.9, "upper_mark_eV": -1.0}}, "shares_within_0.3_eV_of_the_valence_band_top_percent": {"U 5f": 87, "Se 4p": 11, "U 6d": 1, "the rest": 1}, "shares_within_0.3_eV_of_the_conduction_band_bottom_percent": {"U 5f": 82, "Se 4p": 14, "U 6d": 1, "the rest": 4}, "shares_of_the_highest_filled_state_percent": {"U 5f": 81, "Se 4p": 17, "U 6d": 1, "the rest": 1}, "shares_of_the_lowest_empty_state_percent": {"U 5f": 83, "Se 4p": 13, "U 6d": 1, "the rest": 4}}, "ground_state": {"method": "r²SCAN+rVV10", "program": "our DFT code", "energy_above_hull_meV_per_atom": 34, "magnetic_order": "antiferromagnetic"}, "notes_on_the_results": {"notes": ["Part of U 6d lies far down, among the s bands, which pull its lower mark down to −12.0 eV, and can pull its centre too, which comes out at −3.64 eV, so neither is given as a value.", "The highest energy at which Cs 5p holds most of the states is −8.54 eV, and the next band begins 5.20 eV above that.", "The remaining notes are on the crystal's structure and ground state.", "The ground state's band edges weren't searched for again with spin–orbit coupling, so its gap with that may be too wide."]}, "run_times": {"this_property": ["Our DFT code, r²SCAN+rVV10 single point with density of states (36 atoms, 36 k-points, 210-point k-mesh for the density of states, spin-polarised): 47 min on 32 vCPUs (Intel Xeon)."]}}